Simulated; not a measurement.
{"step": "NH2* → NH* + H*", "face": "δ-Ni₂Si(100)", "about": "Part of a network of reactions for the thermal atomic layer deposition of Ni2Si on itself. The slab was cut from the crystal at rev-vdW-DF2's lattice (a = 5.016, b = 3.715, c = 7.040 Å), and is 6.9 Å thick, with its lowest 44% of atoms held and Ni outermost. In rev-vdW-DF2 it had the lowest surface energy, by only 1 to 3%, of 57 endings of 9 low-index faces that aren't polar, each in its smallest cell, at chemical potentials midway between those of the film's equilibria with its two neighbouring solids. In rev-vdW-DF2's tests of this slab with Cl, CO and an adatom, a finer k-mesh than the energies' moved an energy of adsorption by up to 0.007 eV (0.5%), a wider cell (where the site was the same) by 0.009 eV (0.7%), and more held layers by 0.07 eV (5.0%), where the percentages are of those energies' mean size. The film is taken to be this form of the crystal, though it may grow in another, or be amorphous.", "method": "Plane-wave PAW DFT in our DFT code. rev-vdW-DF2 made the structures and vibrations, from starts that learned potentials proposed, and r²SCAN+rVV10, optB88-vdW and RPBE are single points on those structures. optB88-vdW is close kin to rev-vdW-DF2, so their agreement shows little, and RPBE has no dispersion, so it binds large fragments too weakly. A star marks what is adsorbed. Each fragment is alone in its cell on a clean face, where a film that grows is crowded and rough. Energies are electronic, with no zero-point energy unless they say so. The slab is Ni48Si24, with its lowest 32 atoms held, in a cell of 1.05 nm² by 22.5 Å, with a dipole correction. Its k-mesh is 2×2 shifted for structures and 3×3 for energies, which are extrapolated from a Gaussian smearing of 0.2 eV. Each energy had a search for lower electronic states. rev-vdW-DF2's also tested for a magnet, and the other methods have spin only where it found one. Wavenumbers are with the slab held still, so by the reduced mass the stretch of a bond to one of its atoms is too low, by up to about half where that atom is much the lighter. Reactants and products are each at their lowest found, and apart, from runs that aren't among those timed here. Atoms count as bonded within 1.22 times the sum of their covalent radii plus 0.1 Å, and hollows of different stacking aren't told apart.", "search": "The learned potential PET-MAD began 18 scans and 40 guesses with the bonds half made, and refined the lowest, which it also tried at 24 other places. Another learned potential climbed from 32 copies of the lowest tops. DFT tried 4 of the lowest paths, and a lower one may exist. Moves between sites and conformers are taken to be faster than the step. One calculator jumped between all these structures, which is the likely cause of any warning on its trajectory's energy.", "known_errors": ["Against 15 barriers of small molecules on Ru, Rh, Ir and NiAl, derived from measurements (three are those of functionals that match molecular beams, one of them RPBE), the mean absolute error was 0.41 eV (46% of the mean size) in rev-vdW-DF2, 0.50 (55%) in r²SCAN+rVV10, 0.35 (39%) in optB88-vdW and 0.16 (18%) in RPBE. On average rev-vdW-DF2 put the 7 from the gas 0.56 eV (77%) too low, the 5 splittings on the surface 0.29 eV (31%) too low and the 3 recombinations 0.28 eV (22%) too high. In rev-vdW-DF2, 29 differences between them of over 0.2 eV (0.87 on average) were 58% off, and 86% had the right sign. So rev-vdW-DF2 missed our pass mark (0.2 eV and 25%, with differences under 50% off and 85% right in sign). RPBE met it. Trends between faces are barely tested. No measured case had a halogen, a precursor or a large ligand, or was on Mo or a silicide.", "A random 162 steps were searched again on PET-MAD alone, about three times as hard and from another seed. In rev-vdW-DF2 its top was over 0.1 eV lower (about 14% of a typical barrier) in 24, and that much higher in 11. Only 10 of the lower ones were converged saddles that lead to the products, and those were at most 0.5 eV lower.", "As a test of the program alone, VASP made r²SCAN+rVV10 single points on the same structures for 1099 steps of smaller fragments without spin. Its barriers differed from our DFT code's by a mean 0.004 eV (0.6% of their mean size), and by at most 0.03."], "outcome": "The top is a saddle that was converged on DFT's forces, with a negative curvature along its mode. DFT relaxations from its two sides gave the structures before and after it. Those could stop at 0.05 eV/Å, so either may be a shelf and no true minimum.", "top_above_the_reactants_eV": {"rev-vdW-DF2": 1.53, "r²SCAN+rVV10": 1.62, "optB88-vdW": 1.57, "RPBE": 1.65, "range": "0.12 eV, 8% of their mean size (0.09 eV without RPBE)"}, "reaction_energy_eV": {"rev-vdW-DF2": 0.62, "r²SCAN+rVV10": 0.66, "optB88-vdW": 0.63, "RPBE": 0.65, "range": "0.04 eV, 6% of their mean size (0.04 eV without RPBE)", "signs": "agree"}, "rates": {"about": "By transition-state theory, at kT/h over the highest in free energy of the top and the two sides, with no tunnelling, diffusion or count of equivalent paths. Where two fragments meet, a constant is per site, and is to be multiplied by both coverages. The adsorbate's atoms vibrate harmonically on a rigid slab, with imaginary modes and those under 50 cm⁻¹ raised to that, which understates the entropy of what is loosely bound.", "°C": [200, 300, 400], "forward": {"rev-vdW-DF2_zero_point_change_to_the_top_eV": -0.18, "rev-vdW-DF2_prefactor_over_the_top_at_300_°C_per_s": "7.5e+12", "log10_rate_constant_per_s": {"rev-vdW-DF2": [-1.6, 1.0, 2.8], "r²SCAN+rVV10": [-2.6, 0.2, 2.1], "optB88-vdW": [-2.0, 0.7, 2.5], "RPBE": [-2.8, 0.0, 1.9], "range": [1.2, 1.0, 0.9], "range_without_RPBE": [1.0, 0.8, 0.7]}}, "backward": {"rev-vdW-DF2_zero_point_change_to_the_top_eV": -0.02, "rev-vdW-DF2_prefactor_over_the_top_at_300_°C_per_s": "9.8e+12", "log10_rate_constant_per_s": {"rev-vdW-DF2": [3.3, 5.1, 6.3], "r²SCAN+rVV10": [2.8, 4.6, 5.9], "optB88-vdW": [3.1, 4.9, 6.1], "RPBE": [2.5, 4.4, 5.7], "range": [0.8, 0.7, 0.6], "range_without_RPBE": [0.5, 0.5, 0.4]}}}, "in_rev-vdW-DF2": {"apart": {"NH2*": "N to 1 Ni and 1 Si", "H*": "H to 2 Ni", "NH*": "N to 2 Ni and 1 Si"}, "along_the_path": {"before": {"eV_against_the_top_on_the_structures_mesh": -0.85, "parting_N1–H3_Å": 1.02, "bonded": "N to 1 Ni and 1 Si"}, "top": {"eV_against_the_top_on_the_structures_mesh": 0.0, "parting_N1–H3_Å": 1.49, "bonded": "N to 2 Ni and 1 Si; H to 1 Ni"}, "after": {"eV_against_the_top_on_the_structures_mesh": -0.8, "parting_N1–H3_Å": 2.98, "bonded": "N to 2 Ni and 1 Si; H to 1 Ni and 1 Si"}}, "at_the_top": {"bonds_to_the_slab_Å": {"N1–Si(s)": [1.81], "N1–Ni(s)": [1.94, 1.97], "H3–Ni(s)": [1.52]}, "own_bonds_Å": {"N1–H2": 1.02}, "bader_charge_e": -0.89, "bader_charges_e": {"N1": -1.35, "H2": 0.4, "H3": 0.06}, "work_function_eV": {"clean": 4.95, "with_it": 4.62}, "d_band_centre_of_the_bonded_atoms_when_clean_eV": -1.48, "largest_move_of_a_slab_atom_Å": 0.28, "wavenumbers_cm-1": "1013i 295 377 437 580 625 1030 1814 3413", "structure_Å": "N1 0.00 0.00 0.89; H2 0.15 0.45 1.79; H3 -0.43 -1.27 1.54; Si(s) -0.92 0.65 -0.52; Ni(s) 1.41 0.13 -0.48; Ni(s) -0.26 -1.76 0.11"}}, "run_times": ["a search for a fragment's poses with the learned potential PET-MAD (75 atoms): 72 s on 16 vCPUs (AMD EPYC).", "a search for a step's saddles with the learned potential PET-MAD (75 atoms): 904 s on 16 vCPUs (AMD EPYC).", "rev-vdW-DF2 search for a saddle and its ends in our DFT code, with the learned potential PET-MAD choosing the steps, 2 runs (75 atoms): 367 to 744 s each on 16 vCPUs (AMD EPYC, Intel Xeon).", "rev-vdW-DF2 relaxation of a slab in our DFT code (72 atoms): 23 s on 16 vCPUs (AMD EPYC).", "rev-vdW-DF2 single point on a slab in our DFT code, with a search for lower electronic states, 3 runs (72 to 75 atoms): 21 to 221 s each on 16 vCPUs (AMD EPYC).", "r²SCAN+rVV10 single point on a slab in our DFT code, with a search for lower electronic states, 2 runs (72 to 75 atoms): 89 to 145 s each on 16 vCPUs (AMD EPYC, Intel Xeon).", "optB88-vdW single point on a slab in our DFT code, with a search for lower electronic states, 2 runs (72 to 75 atoms): 32 to 51 s each on 16 vCPUs (AMD EPYC).", "RPBE single point on a slab in our DFT code, with a search for lower electronic states, 2 runs (72 to 75 atoms): 26 to 55 s each on 16 vCPUs (AMD EPYC).", "searches for saddles and their ends with a learned potential, and not DFT (75 atoms): 7 s on one shared H100.", "rev-vdW-DF2 force constants of an adsorbate by finite differences in our DFT code (75 atoms): 274 s on 16 vCPUs (Intel Xeon)."]}